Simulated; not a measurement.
{"formula": "Y5ScAl3", "space_group": "P-62m", "property": "Bader charges", "method": {"name": "r²SCAN, with Bader's analysis of the density", "program": "our DFT code", "known_error": "In our tests on over 100 crystals, our DFT code's and VASP's mean charges of an element differed by 0.01 e in the median, and by about 0.3 e at most, in perchlorates, where our DFT code's match a calculation with all the electrons."}, "notes": ["Sites are numbered by element in the order of the structure's list, and are given only where an element's atoms differ by 0.05 e or more.", "A Bader charge is not an oxidation state: in a salt it's usually smaller, and in an alloy it also counts how the atoms share the space.", "Our own script averages the atoms' charges, and gives any maximum of the density on a bond between two like atoms of a non-metal or metalloid to those atoms.", "Electrons between the atoms, as in an electride, count as an atom's unless the density has a maximum there."], "caution": "The crystal's structure or ground state is in some doubt; see the notes after the results.", "structure": {"cell": {"a": 9.028, "c": 6.588}, "sites": [["Y", "3f", 0.3048, 0, 0], ["Y", "3g", 0.6629, 0, 0.5], ["Y", "4h", "1/3", "2/3", 0.2389], ["Sc", "2e", 0, 0, 0.276], ["Al", "3f", 0.6445, 0, 0], ["Al", "3g", 0.3245, 0, 0.5]], "relaxed_in": "r²SCAN", "starting_structure": "a calculated one from the Alexandria database"}, "values": {"mean_charges_e": {"Y": 1.2, "Sc": 0.89, "Al": -2.3}, "charges_of_unlike_sites_e": {"Y1": 1.25, "Y2": 1.23, "Y3": 1.15}, "mean_basin_volumes_Å3": {"Y": 19.7, "Sc": 18.0, "Al": 38.7}}, "ground_state": {"method": "r²SCAN", "program": "our DFT code", "energy_above_hull_meV_per_atom": 20, "magnetic_order": "ferromagnetic", "kind_of_order_is_decided_in_this_method": false}, "notes_on_the_results": {"notes": ["The remaining notes are on the crystal's structure and ground state.", "The crystal's relaxation began in space group P6_3/mcm with 18 atoms in the primitive cell, and didn't keep that symmetry.", "The magnetic order is undecided, since an order that lay near or below parallel spins in rougher runs has no final run on this structure. DFT often gives a metal weak moments that the real one lacks, so this one's may not be real."]}, "run_times": {"this_property": ["Our DFT code, r²SCAN single point with Bader charges (36 atoms, 144 k-points, spin-polarised): 35 min on 4 vCPUs (Intel Xeon)."]}}